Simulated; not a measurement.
{"series": "Responses to fields and strains: Al0.67Sc0.33N with 2 X on cation sites, in a cell of 48 formula units, stress-free", "what_changes": "the element X", "about": "These values are gathered from the members' own records, and the series may have further members that aren't given here. A pair of members is compared in the methods that have both. The methods disagree on it if two put it in opposite orders, each by more than any stated margin, and it's otherwise too close to tell if one is within that margin. Signs are counted likewise. A percentage is null where the mean size is within the margin. Agreement between methods doesn't show that they're right.", "quantities": [{"quantity": "the wurtzite phase's static permittivity along c", "methods_and_checks": ["DFT, for one domain at 0 K, from structures that the learned potential PET-MAD proposed. Each functional has its own relaxations. Against measurements, the static permittivity of stress-free cells in r²SCAN+rVV10 had errors of −35 to +15% (9 values) in AlN and its alloys."], "members": [{"member": "B", "r²SCAN+rVV10": 14.71, "r²SCAN": 14.81, "PBEsol": 15.92, "LDA": 15.58, "HSE06": 14.7}, {"member": "Y", "r²SCAN+rVV10": 13.58, "r²SCAN": 13.54, "PBEsol": 14.67, "LDA": 14.53, "HSE06": 13.42}, {"member": "La", "r²SCAN+rVV10": 14.35, "r²SCAN": 14.39, "PBEsol": 15.42, "LDA": 15.16, "HSE06": 14.13}, {"member": "Lu", "r²SCAN+rVV10": 13.41, "r²SCAN": 13.35, "PBEsol": 14.49, "LDA": 14.37, "HSE06": 13.25}, {"member": "Gd", "r²SCAN+rVV10": 13.61, "r²SCAN": 13.58, "PBEsol": 14.68, "LDA": 14.52, "HSE06": 13.45}, {"member": "In", "r²SCAN+rVV10": 13.03, "r²SCAN": 12.99, "PBEsol": 13.98, "LDA": 13.82, "HSE06": 12.82}], "agreement": {"margin": 0.05, "all methods": {"on_each_member's_sign": {"agree": 6, "disagree": 0}, "on_each_pair's_order": {"agree": 14, "disagree": 0, "too_close_to_tell": 1}}, "r²SCAN against r²SCAN+rVV10": {"on_each_member's_sign": {"agree": 6, "disagree": 0}, "on_each_pair's_order": {"agree": 14, "disagree": 0, "too_close_to_tell": 1}, "mean_difference": -0.005, "mean_absolute_difference_as_percent_of_the_mean_size": 0.4, "mean_absolute_difference_in_changes_between_members_as_percent_of_their_mean_size": 9.3}, "PBEsol against r²SCAN+rVV10": {"on_each_member's_sign": {"agree": 6, "disagree": 0}, "on_each_pair's_order": {"agree": 14, "disagree": 0, "too_close_to_tell": 1}, "mean_difference": 1.08, "mean_absolute_difference_as_percent_of_the_mean_size": 7.8, "mean_absolute_difference_in_changes_between_members_as_percent_of_their_mean_size": 12.2}, "LDA against r²SCAN+rVV10": {"on_each_member's_sign": {"agree": 6, "disagree": 0}, "on_each_pair's_order": {"agree": 14, "disagree": 0, "too_close_to_tell": 1}, "mean_difference": 0.882, "mean_absolute_difference_as_percent_of_the_mean_size": 6.4, "mean_absolute_difference_in_changes_between_members_as_percent_of_their_mean_size": 11.6}, "HSE06 against r²SCAN+rVV10": {"on_each_member's_sign": {"agree": 6, "disagree": 0}, "on_each_pair's_order": {"agree": 14, "disagree": 0, "too_close_to_tell": 1}, "mean_difference": -0.153, "mean_absolute_difference_as_percent_of_the_mean_size": 1.1, "mean_absolute_difference_in_changes_between_members_as_percent_of_their_mean_size": 10.7}}}, {"quantity": "the wurtzite phase's e33, in C/m²", "methods_and_checks": ["DFT, for one domain at 0 K, from structures that the learned potential PET-MAD proposed. Each functional has its own relaxations. Against measurements, the constants e of stress-free cells in r²SCAN+rVV10 had errors of −13 to +24% (14 values) in AlN and its alloys."], "members": [{"member": "B", "r²SCAN+rVV10": 2.83, "r²SCAN": 2.77, "PBEsol": 3.0, "LDA": 3.13, "HSE06": 2.84}, {"member": "Y", "r²SCAN+rVV10": 2.62, "r²SCAN": 2.51, "PBEsol": 2.82, "LDA": 2.98, "HSE06": 2.63}, {"member": "La", "r²SCAN+rVV10": 2.47, "r²SCAN": 2.38, "PBEsol": 2.64, "LDA": 2.76, "HSE06": 2.47}, {"member": "Lu", "r²SCAN+rVV10": 2.64, "r²SCAN": 2.51, "PBEsol": 2.83, "LDA": 3.01, "HSE06": 2.64}, {"member": "Gd", "r²SCAN+rVV10": 2.58, "r²SCAN": 2.47, "PBEsol": 2.76, "LDA": 2.93, "HSE06": 2.59}, {"member": "In", "r²SCAN+rVV10": 2.48, "r²SCAN": 2.37, "PBEsol": 2.61, "LDA": 2.79, "HSE06": 2.47}], "agreement": {"margin": 0.015, "all methods": {"on_each_member's_sign": {"agree": 6, "disagree": 0}, "on_each_pair's_order": {"agree": 13, "disagree": 1, "too_close_to_tell": 1}}, "r²SCAN against r²SCAN+rVV10": {"on_each_member's_sign": {"agree": 6, "disagree": 0}, "on_each_pair's_order": {"agree": 13, "disagree": 0, "too_close_to_tell": 2}, "mean_difference": -0.102, "mean_absolute_difference_as_percent_of_the_mean_size": 3.9, "mean_absolute_difference_in_changes_between_members_as_percent_of_their_mean_size": 17.7}, "PBEsol against r²SCAN+rVV10": {"on_each_member's_sign": {"agree": 6, "disagree": 0}, "on_each_pair's_order": {"agree": 13, "disagree": 0, "too_close_to_tell": 2}, "mean_difference": 0.173, "mean_absolute_difference_as_percent_of_the_mean_size": 6.7, "mean_absolute_difference_in_changes_between_members_as_percent_of_their_mean_size": 18.1}, "LDA against r²SCAN+rVV10": {"on_each_member's_sign": {"agree": 6, "disagree": 0}, "on_each_pair's_order": {"agree": 14, "disagree": 0, "too_close_to_tell": 1}, "mean_difference": 0.33, "mean_absolute_difference_as_percent_of_the_mean_size": 12.7, "mean_absolute_difference_in_changes_between_members_as_percent_of_their_mean_size": 26.7}, "HSE06 against r²SCAN+rVV10": {"on_each_member's_sign": {"agree": 6, "disagree": 0}, "on_each_pair's_order": {"agree": 13, "disagree": 0, "too_close_to_tell": 2}, "mean_difference": 0.00333, "mean_absolute_difference_as_percent_of_the_mean_size": 0.3, "mean_absolute_difference_in_changes_between_members_as_percent_of_their_mean_size": 6.0}}}, {"quantity": "the wurtzite phase's d33 with its plane clamped, in pm/V", "methods_and_checks": ["DFT, for one domain at 0 K, from structures that the learned potential PET-MAD proposed. Each functional has its own relaxations. Against measurements, the constants d of stress-free cells in r²SCAN+rVV10 had errors of −22 to +28% (9 values) in AlN and its alloys."], "members": [{"member": "B", "r²SCAN+rVV10": 13.7, "r²SCAN": 13.32, "PBEsol": 16.41, "LDA": 16.63, "HSE06": 13.89}, {"member": "Y", "r²SCAN+rVV10": 13.38, "r²SCAN": 12.57, "PBEsol": 16.35, "LDA": 17.09, "HSE06": 13.54}, {"member": "La", "r²SCAN+rVV10": 11.99, "r²SCAN": 11.39, "PBEsol": 14.33, "LDA": 14.61, "HSE06": 12.07}, {"member": "Lu", "r²SCAN+rVV10": 13.55, "r²SCAN": 12.65, "PBEsol": 16.6, "LDA": 17.53, "HSE06": 13.62}, {"member": "Gd", "r²SCAN+rVV10": 12.98, "r²SCAN": 12.2, "PBEsol": 15.76, "LDA": 16.44, "HSE06": 13.09}, {"member": "In", "r²SCAN+rVV10": 12.03, "r²SCAN": 11.27, "PBEsol": 14.13, "LDA": 14.93, "HSE06": 11.95}], "agreement": {"margin": 0.05, "all methods": {"on_each_member's_sign": {"agree": 6, "disagree": 0}, "on_each_pair's_order": {"agree": 12, "disagree": 3}}, "r²SCAN against r²SCAN+rVV10": {"on_each_member's_sign": {"agree": 6, "disagree": 0}, "on_each_pair's_order": {"agree": 14, "disagree": 0, "too_close_to_tell": 1}, "mean_difference": -0.705, "mean_absolute_difference_as_percent_of_the_mean_size": 5.4, "mean_absolute_difference_in_changes_between_members_as_percent_of_their_mean_size": 24.1}, "PBEsol against r²SCAN+rVV10": {"on_each_member's_sign": {"agree": 6, "disagree": 0}, "on_each_pair's_order": {"agree": 13, "disagree": 1, "too_close_to_tell": 1}, "mean_difference": 2.66, "mean_absolute_difference_as_percent_of_the_mean_size": 20.5, "mean_absolute_difference_in_changes_between_members_as_percent_of_their_mean_size": 49.7}, "LDA against r²SCAN+rVV10": {"on_each_member's_sign": {"agree": 6, "disagree": 0}, "on_each_pair's_order": {"agree": 12, "disagree": 2, "too_close_to_tell": 1}, "mean_difference": 3.27, "mean_absolute_difference_as_percent_of_the_mean_size": 25.2, "mean_absolute_difference_in_changes_between_members_as_percent_of_their_mean_size": 72.2}, "HSE06 against r²SCAN+rVV10": {"on_each_member's_sign": {"agree": 6, "disagree": 0}, "on_each_pair's_order": {"agree": 14, "disagree": 0, "too_close_to_tell": 1}, "mean_difference": 0.0883, "mean_absolute_difference_as_percent_of_the_mean_size": 0.9, "mean_absolute_difference_in_changes_between_members_as_percent_of_their_mean_size": 12.2}}}, {"quantity": "the wurtzite phase's thickness coupling kt², in %", "methods_and_checks": ["DFT, for one domain at 0 K, from structures that the learned potential PET-MAD proposed. Each functional has its own relaxations. Against measurements, the coupling of stress-free cells in r²SCAN+rVV10 had errors of −4 to +94% (7 values) in AlN and its alloys."], "members": [{"member": "B", "r²SCAN+rVV10": 23.0, "r²SCAN": 22.0, "PBEsol": 25.9, "LDA": 27.4, "HSE06": 23.3}, {"member": "Y", "r²SCAN+rVV10": 22.6, "r²SCAN": 20.8, "PBEsol": 26.2, "LDA": 28.4, "HSE06": 23.1}, {"member": "La", "r²SCAN+rVV10": 18.9, "r²SCAN": 17.5, "PBEsol": 21.7, "LDA": 23.1, "HSE06": 19.3}, {"member": "Lu", "r²SCAN+rVV10": 23.1, "r²SCAN": 21.2, "PBEsol": 26.8, "LDA": 29.3, "HSE06": 23.4}, {"member": "Gd", "r²SCAN+rVV10": 21.8, "r²SCAN": 20.0, "PBEsol": 25.1, "LDA": 27.2, "HSE06": 22.1}, {"member": "In", "r²SCAN+rVV10": 20.6, "r²SCAN": 18.8, "PBEsol": 23.0, "LDA": 25.4, "HSE06": 20.6}], "agreement": {"margin": 0.15, "all methods": {"on_each_member's_sign": {"agree": 6, "disagree": 0}, "on_each_pair's_order": {"agree": 13, "disagree": 2}}, "r²SCAN against r²SCAN+rVV10": {"on_each_member's_sign": {"agree": 6, "disagree": 0}, "on_each_pair's_order": {"agree": 14, "disagree": 0, "too_close_to_tell": 1}, "mean_difference": -1.62, "mean_absolute_difference_as_percent_of_the_mean_size": 7.5, "mean_absolute_difference_in_changes_between_members_as_percent_of_their_mean_size": 19.7}, "PBEsol against r²SCAN+rVV10": {"on_each_member's_sign": {"agree": 6, "disagree": 0}, "on_each_pair's_order": {"agree": 13, "disagree": 1, "too_close_to_tell": 1}, "mean_difference": 3.12, "mean_absolute_difference_as_percent_of_the_mean_size": 14.4, "mean_absolute_difference_in_changes_between_members_as_percent_of_their_mean_size": 32.1}, "LDA against r²SCAN+rVV10": {"on_each_member's_sign": {"agree": 6, "disagree": 0}, "on_each_pair's_order": {"agree": 13, "disagree": 1, "too_close_to_tell": 1}, "mean_difference": 5.13, "mean_absolute_difference_as_percent_of_the_mean_size": 23.7, "mean_absolute_difference_in_changes_between_members_as_percent_of_their_mean_size": 51.0}, "HSE06 against r²SCAN+rVV10": {"on_each_member's_sign": {"agree": 6, "disagree": 0}, "on_each_pair's_order": {"agree": 14, "disagree": 0, "too_close_to_tell": 1}, "mean_difference": 0.3, "mean_absolute_difference_as_percent_of_the_mean_size": 1.4, "mean_absolute_difference_in_changes_between_members_as_percent_of_their_mean_size": 9.7}}}, {"quantity": "the wurtzite phase's C33, in GPa", "methods_and_checks": ["DFT, for one domain at 0 K, from structures that the learned potential PET-MAD proposed. Each functional has its own relaxations. Against measurements, the stiffness of stress-free cells in r²SCAN+rVV10 had errors of −16 to +14% (19 values) in AlN and its alloys."], "members": [{"member": "B", "r²SCAN+rVV10": 207.0, "r²SCAN": 208.0, "PBEsol": 183.0, "LDA": 188.0, "HSE06": 204.0}, {"member": "Y", "r²SCAN+rVV10": 196.0, "r²SCAN": 200.0, "PBEsol": 172.0, "LDA": 175.0, "HSE06": 194.0}, {"member": "La", "r²SCAN+rVV10": 206.0, "r²SCAN": 209.0, "PBEsol": 184.0, "LDA": 189.0, "HSE06": 205.0}, {"member": "Lu", "r²SCAN+rVV10": 194.0, "r²SCAN": 199.0, "PBEsol": 170.0, "LDA": 172.0, "HSE06": 194.0}, {"member": "Gd", "r²SCAN+rVV10": 199.0, "r²SCAN": 202.0, "PBEsol": 175.0, "LDA": 178.0, "HSE06": 197.0}, {"member": "In", "r²SCAN+rVV10": 206.0, "r²SCAN": 210.0, "PBEsol": 185.0, "LDA": 187.0, "HSE06": 207.0}], "agreement": {"margin": 1.5, "all methods": {"on_each_member's_sign": {"agree": 6, "disagree": 0}, "on_each_pair's_order": {"agree": 11, "disagree": 1, "too_close_to_tell": 3}}, "r²SCAN against r²SCAN+rVV10": {"on_each_member's_sign": {"agree": 6, "disagree": 0}, "on_each_pair's_order": {"agree": 11, "disagree": 0, "too_close_to_tell": 4}, "mean_difference": 3.33, "mean_absolute_difference_as_percent_of_the_mean_size": 1.7, "mean_absolute_difference_in_changes_between_members_as_percent_of_their_mean_size": 23.5}, "PBEsol against r²SCAN+rVV10": {"on_each_member's_sign": {"agree": 6, "disagree": 0}, "on_each_pair's_order": {"agree": 12, "disagree": 0, "too_close_to_tell": 3}, "mean_difference": -23.2, "mean_absolute_difference_as_percent_of_the_mean_size": 11.5, "mean_absolute_difference_in_changes_between_members_as_percent_of_their_mean_size": 20.6}, "LDA against r²SCAN+rVV10": {"on_each_member's_sign": {"agree": 6, "disagree": 0}, "on_each_pair's_order": {"agree": 12, "disagree": 0, "too_close_to_tell": 3}, "mean_difference": -19.8, "mean_absolute_difference_as_percent_of_the_mean_size": 9.9, "mean_absolute_difference_in_changes_between_members_as_percent_of_their_mean_size": 32.4}, "HSE06 against r²SCAN+rVV10": {"on_each_member's_sign": {"agree": 6, "disagree": 0}, "on_each_pair's_order": {"agree": 11, "disagree": 0, "too_close_to_tell": 4}, "mean_difference": -1.17, "mean_absolute_difference_as_percent_of_the_mean_size": 0.7, "mean_absolute_difference_in_changes_between_members_as_percent_of_their_mean_size": 26.5}}}]}